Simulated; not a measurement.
{"formula": "La3Cu3Bi4", "space_group": "I-43d", "property": "point defect", "of": {"defect": "Bi vacancy"}, "method": {"name": "HSE06 supercell at one k-point, with the atoms held where r²SCAN+rVV10 left them after a search in PBEsol, and corrected for its size", "program": "VASP 6.6.1, with our DFT code for the band gap and the permittivities, our DFT code for the step to the valence-band top, and pydefect 0.10.1 for the correction", "known_error": "Seven anion vacancies' levels were 0.5 eV from measured ones on average. Any check of this hybrid's levels against measurement, here or in the notes, used r²SCAN's step from the supercell's highest filled level to the valence-band top. None was repeated with the hybrid's own step, which is used here. That step is calculated in our DFT code, and is taken to be the same in VASP."}, "notes": ["Charges from +3 to −3 were calculated, in a supercell of 60 atoms whose images lie 10.0 Å apart. There, at one mean-value k-point, away from Γ, VASP relaxed 20 defect structures with PBEsol, and then, with r²SCAN+rVV10, the best at each charge that the defect held. A relaxation stops, often at its first step in the second functional, once it is predicted to gain under 4 meV more in the first or 8 meV in the second, and that gain is counted. One that runs out of steps may have up to 50 meV left. The size correction (after Kumagai and Oba) uses a static permittivity of 28, from our DFT code's perturbation theory with r²SCAN. That functional gives this crystal a direct gap of only 0.49 eV, so the permittivity is a rough one, from a coarse k-mesh that avoids the points of high symmetry.", "The remaining notes are on the crystal's structure and ground state.", "The ground state's band edges weren't searched for again with spin–orbit coupling, so its gap with that may be too wide. The ground state's two gaps alone don't show whether spin–orbit coupling has inverted the bands.", "With spin–orbit coupling a gap in r²SCAN+rVV10 is usually too narrow, unless the bands are inverted, so it needn't be nearer the real one than the gap without."], "caution": "Some of these results are doubtful; see the notes after them.", "structure": {"cell": {"a": 10.024}, "sites": [["La", "12a", 0.375, 0, 0.25], ["Cu", "12b", 0.875, 0, 0.25], ["Bi", "16c", 0.0805, 0.0805, 0.0805]], "relaxed_in": "r²SCAN+rVV10", "starting_structure": "a calculated one from the Materials Project"}, "values": {"host_band_gap_eV": 0.54, "stable_charges": [0, -1], "transition_levels": [{"charges": "0/-1", "above_valence_band_eV": null, "below_conduction_band_eV": null}]}, "ground_state": {"method": "r²SCAN+rVV10", "program": "our DFT code", "energy_above_hull_meV_per_atom": 8, "magnetic_order": "none"}, "notes_on_the_results": {"notes": ["VASP then ran HSE06 on four of the defect's structures and on the perfect cell, with the atoms held. Those are the states that were stable in r²SCAN or might become so, and the hybrid hasn't tested any other charge. The valence-band top is the perfect cell's highest level, moved by HSE06's own step from its k-point to the true top, and the gap of 0.5 eV is HSE06's by our DFT code. These values leave out spin–orbit coupling, which narrows the ground state's gap by 0.21 eV. The step from the perfect cell's highest filled level to the valence-band top is 0.19 eV, by two HSE06 runs in our DFT code on r²SCAN+rVV10's structures: the perfect supercell at its one k-point, and the crystal's own cell on a k-mesh. Having only one k-point shifts that level, usually downwards through the exact exchange, and counting the step from it cancels that error.", "A carrier is widely spread in the hybrid. In so small a cell its exchange with itself and the size correction then make its level too deep, so that isn't settled. In our tests such acceptors came out 0.15 to 0.35 eV deeper than measured.", "As the Fermi level rises through the gap, the defect's charge goes from 0 to −1. (0/−1) isn't settled, and came out 0.29 eV above the valence-band top and 0.24 eV below the conduction-band bottom. No positive state was found to be stable in the gap (though the crossing (+2/0) lies only 0.18 eV inside the valence band).", "Counting from the valence-band top, the study from r²SCAN+rVV10's energies, in the same gap, has (0/−1) at 0.17 eV.", "At a charge of 0, with one unpaired electron, one Cu atom nearby moves 3.2 Å, into the empty site, and then has 2 Cu at 2.49 to 2.52 Å and 4 La at 2.97 to 3.44 Å. At a charge of −1, one Cu atom nearby moves 3.2 Å, into the empty site, and then has 2 Cu at 2.43 to 2.50 Å and 4 La at 2.91 to 3.46 Å.", "At a charge of 0 a carrier has a wide orbital, which in so small a cell gains up to 0.09 eV too much by exchange with itself, so it may be bound that much less.", "Much of the conduction-band bottom lies on La, whose 4f levels r²SCAN+rVV10 misplaces, so the defect's levels are less sure than usual.", "At a charge of 0 and −1 it has in effect become Cu on Bi's site beside a vacancy of Cu. No barrier to that change was calculated, so a plain vacancy may persist, with other levels. Only the nearest neighbours are listed, so longer bonds may be left out.", "The remaining notes are on the crystal's structure and ground state.", "In r²SCAN+rVV10, a gap as narrow as this crystal's is often half the real one, or less."]}, "run_times": {"this_property": ["Our DFT code, r²SCAN single point, 2 runs (20 atoms): 20 s (3×3×3 k-mesh) and 39 s (5×5×5 k-mesh) on 4 vCPUs (AMD EPYC).", "Our DFT code, r²SCAN single point with band energies (20 atoms, 4×4×4 k-mesh, bands at 20 k-points): 22 s on 16 vCPUs (AMD EPYC).", "Our DFT code, r²SCAN single point with band energies, 2 runs (20 atoms): 52 s (4×4×4 k-mesh, bands at 9 k-points) and 57 s (32 k-points, bands at 4 k-points) on 4 vCPUs.", "Our DFT code, HSE06 single point with band energies (20 atoms, 3×3×3 k-mesh, bands at 1 k-point): 3.3 min on 16 vCPUs (AMD EPYC).", "Our DFT code, r²SCAN DFPT permittivity and Born charges with their ground state (20 atoms, 3×3×3 k-mesh): 76 s on one H100 GPU.", "Our DFT code, r²SCAN DFPT Γ-point phonons with their ground state (20 atoms, 3×3×3 k-mesh): 2.3 min on one H100 GPU.", "pydefect, finite-size charge corrections, 27 runs: 2 to 3 s each on 4 vCPUs, summing to 61 s.", "Our DFT code, HSE06 single point of the perfect supercell for the step to the valence-band top (60 atoms, 1 k-point): 28 s on 16 vCPUs (Intel Xeon).", "Our DFT code, HSE06 single point with band edges for the step to the valence-band top (20 atoms, 64 k-points): 50 s on 16 vCPUs (Intel Xeon).", "Its runs, timed or not, include those on the perfect crystal, and the semilocal search for the defect's structures."]}}